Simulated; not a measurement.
{"formula": "Ba4GaO", "space_group": "P2_1/m", "property": "surface energy and work function", "of": {"face": "(0 0 1)", "termination": "BaO, with Ba at 0.64 Å beneath it as cut"}, "method": {"name": "r²SCAN on a slab", "program": "dft", "known_error": "In our r²SCAN tests on four faces of Fe and Ni, work functions were 0.25 to 1.0 eV too low, and Fe's mean surface energy matched measurement; other magnets' are untested."}, "notes": ["The slab was started in the crystal's magnetic order, and no other was tried at the face.", "The surface stress is rough: in our test on one face of a metal, it went from 0.8 to 1.9 N/m with the mesh and the thickness.", "The cut breaks 3.1 Ba–O (2.51 Å) bonds per nm², for the two new faces together.", "The slab is bare and stoichiometric. A learned potential (PET-OMat) chose its cut and starting positions, from which r²SCAN relaxed it. A reconstruction may have been missed, and no other thickness was tried."], "caution": "Some of these results are doubtful; see the notes after them.", "values": {"surface_energy_J_per_m2": 0.37, "work_function_eV": 1.99, "tensile_surface_stress_averaged_over_directions_N_per_m": 0.6, "outer_atoms_move_out_from_slab_middle_A": {"Ba": 0.37, "O": -0.08}}, "structure": {"cell": {"a": 5.991, "b": 10.869, "c": 7.657, "beta": 92.02}, "sites": [["Ba", "2e", 0.2395, 0.25, 0.2968], ["Ba", "2e", 0.7585, 0.25, 0.6186], ["Ba", "4f", 0.2571, 0.0632, 0.8165], ["Ga", "2e", 0.7344, 0.25, 0.0427], ["O", "2e", 0.1826, 0.25, 0.6195]], "relaxed_in": "r²SCAN", "starting_structure": "a calculated one from the Alexandria database", "slab": {"atoms": 48, "thickness_A": 15.3, "surface_cell": {"a": 10.87, "b": 11.98, "gamma": 90.0}}}, "ground_state": {"method": "r²SCAN", "program": "dft", "energy_above_hull_meV_per_atom": 37, "magnetic_order": "antiferromagnetic"}, "notes_on_the_results": {"notes": ["The atoms of so soft a crystal can stay where the learned potential left them, with forces under the limit, so the outer atoms' moves are unsure.", "The remaining notes are on the crystal's structure and ground state.", "The crystal's relaxation moved far from the starting structure.", "DFT often gives a metal weak moments that the real one lacks, so this one's may not be real."]}, "run_times": {"this_property": ["The learned potential PET-OMat, first guess at the structure, which DFT may not use (24 atoms): 12 s on 4 vCPUs (AMD EPYC).", "The learned potential PET-OMat, screening and relaxations of candidate slabs, 4 runs: from 52 s (at most 96 atoms, 1 face) to 8.2 min (at most 96 atoms, 12 faces) on 16 vCPUs (AMD EPYC), summing to 15 min.", "r²SCAN relaxation in a fixed cell, 5 runs (16 k-points, spin-polarised, cell with vacuum): from 1.8 min (24 atoms, 6 steps) to 20 min (48 atoms, 6 steps) on 16 vCPUs, summing to 42 min.", "r²SCAN single point, 7 runs (spin-polarised): from 1.8 min (24 atoms, 36 k-points, cell with vacuum) to 22 min (48 atoms, 30 k-points, cell with vacuum) on 16 vCPUs, summing to 53 min.", "Together these used 29 vCPU-hours.", "These runs were for 4 cuts of its faces together."]}}